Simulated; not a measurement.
{"formula": "Rh6Zn5P", "space_group": "Immm", "property": "orbital make-up of the electronic states", "method": {"name": "r²SCAN, with Löwdin's projections of the states", "program": "our DFT code", "known_error": "In our tests on 61 crystals, our DFT code and VASP agreed within 0.05 eV on a centre and 1 point on a share nine times in ten, but another choice of orbitals often changes a share by 10 to 60% of itself, and typically moves a centre by 0.1 eV, or by 0.3 for an early metal's d and 0.7 for a metal's p."}, "notes": ["Our DFT code projects the states on free atoms' orbitals, made orthogonal by Löwdin's method, and our own script averages over energy, so counts and shares are approximate.", "A shell's centre is the mean energy of the middle 80% of its filled states, over all its element's atoms, and its marks are the means around their 10% and 90% points. Its count includes its share of the bonds, so a formally empty shell has one too.", "In our tests against measurement (in arXiv:1505.05245 and arXiv:2007.11150), r²SCAN put the d states of Zn and Cd 1.6 to 3.2 eV too high.", "Energies are from the Fermi level, and states are counted down to −12 eV, or −17 for Zn 3d and P 3p. A shell may have gaps between its marks, so its centre is a mean and needn't be a level. Weight in a distant band can pull a mark far out, and the centre too.", "Densities of states are of both spins, and are converged to about 5%, except beside narrow peaks and in dips. Those at the Fermi level are averaged over about 0.1 eV, so beside a steep edge they take in its tail.", "The rest of the states lies in shells that aren't named, such as most elements' outer s, or in no orbital, as between the atoms. Most metals' empty p shells aren't projected on, so their neighbours' counts and shares take in part of that weight."], "structure": {"cell": {"a": 4.186, "b": 6.003, "c": 12.519}, "sites": [["Rh", "4g", 0, 0.2718, 0], ["Rh", "8l", 0, 0.2366, 0.343], ["Zn", "2b", 0, 0.5, 0.5], ["Zn", "4i", 0, 0, 0.1646], ["Zn", "4j", 0.5, 0, 0.3178], ["P", "2c", 0.5, 0.5, 0]], "relaxed_in": "r²SCAN", "starting_structure": "a guess, made by putting other elements into another crystal's structure, and relaxing or resizing it with learned potentials"}, "values": {"filled_shells": {"Rh 4d": {"electrons_per_atom": 8.6, "centre_eV": -2.48, "lower_mark_eV": -5.4, "upper_mark_eV": -0.8}, "Zn 3d": {"electrons_per_atom": 10.0, "centre_eV": -7.09, "lower_mark_eV": -7.5, "upper_mark_eV": -6.1}, "P 3p": {"electrons_per_atom": 3.4, "centre_eV": -5.61, "lower_mark_eV": -7.7, "upper_mark_eV": -2.1}}, "states_at_the_fermi_level_per_eV_per_atom": 0.29, "mean_states_per_eV_per_atom_in_ranges_from_the_fermi_level": {"−1.5 to 0 eV": 0.95, "−0.3 to 0 eV": 0.33, "0 to 0.3 eV": 0.27, "0 to 1.5 eV": 0.32}, "shares_at_the_fermi_level_percent": {"Rh 4d": 75, "P 3p": 4, "Zn 3d": 2, "the rest": 19}, "states_at_the_fermi_level_per_eV_per_atom_of_its_element": {"Rh 4d": 0.43, "Zn 3d": 0.012, "P 3p": 0.14}}, "ground_state": {"method": "r²SCAN", "program": "our DFT code", "energy_above_hull_meV_per_atom": 0, "magnetic_order": "none"}, "notes_on_the_results": {"notes": ["Within 1.5 eV of the Fermi level the density of states, per eV and atom and averaged over about 0.1 eV, is highest (1.49) at −0.85 eV. Within 1.5 eV of the Fermi level it is lowest (0.18) at +0.55 eV."]}, "run_times": {"this_property": ["Our DFT code, r²SCAN single point with density of states (12 atoms, 9×9×9 k-mesh, 17×17×17 k-mesh for the density of states): 55 s on 16 vCPUs (AMD EPYC)."]}}